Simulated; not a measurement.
{"material": "Hf0.5Zr0.5O2 with Mn on 3.12% of the cation sites and compensating vacancies on 1.56% of the O sites, stress-free", "series": ["Hf0.5Zr0.5O2 with 1 X on cation sites and 1 anion vacancy, in a cell of 32 formula units, stress-free: the element X changes", "Fluorite oxides with 1 Mn on cation sites and 1 anion vacancy, in a cell of 32 formula units, stress-free: the host changes", "Hf0.5Zr0.5O2 with n Mn on cation sites and n anion vacancies, in a cell of 32 formula units, stress-free: the number n changes"], "method": "Plane-wave PAW DFT in our DFT code, with static nuclei, in a neutral periodic cell of 32 formula units, Zr16Hf15MnO63. Structures were searched with the learned potential PET-MAD, which also proposed the steps, and relaxed on r²SCAN+rVV10's forces at the k-point (¼, ¼, ¼). Values in r²SCAN, PBEsol and LDA are each relaxed again in that functional, on its own lattice, and HSE06's are single points on the r²SCAN+rVV10 structures. Energies, gaps and charges are taken on four k-points that include Γ, after a search for lower electronic states, which also tries spin in the main method, and in the others if the gap is narrow. A gap is between the last filled and the first empty level there, a defect's included. The smooth cutoff is centred at 570 eV, or 510 eV in HSE06. The cell's edges are free and its angles held. The polar phase's long axis is a, its polar and spacer layers alternate along b, and its polar axis is c. Space groups are those of the pure oxides. The starting state was tested for a plateau by relaxing its atoms further, towards 0.001 eV/Å, and then its cell if they moved, and any fall of over 0.5 meV per formula unit was kept. The reversed states and any minimum on a route weren't tested so. The cations are in one fixed quasi-random arrangement. The moments of Mn start high and parallel, and there is no Hubbard U. Coordinations are Hoppe's effective ones, with their weighted bond lengths. The dopants' and vacancies' sites aren't searched again in the reversed state, so it can differ in energy. Uniform reversal is a climbing elastic band on which the rows of anions along c are held in step, as is the ions' net shift along a and b. The atoms are otherwise free. A barrier is its top over the starting state. That top wasn't tested for a second unstable direction, so a lower way may lie beside it. The polarisation is half the charge that a reversal moves along c, by Berry phases. Those phases, and the images' and the reversed state's energies, are at (¼, ¼, ¼). The steepest slope is the field along c at which the band's own path would run downhill throughout. Nothing is relaxed in a field, so it only estimates the intrinsic coercive field. Real films switch by nuclei and moving walls, at lower fields. The free path holds no atoms, and its barrier depends on the cell's size. It was searched with PET-MAD, on which its way between the saddles rests. The other methods have only the saddle that is highest in the main one.", "known_errors": ["The checks against measurements give mean differences, for r²SCAN+rVV10 unless another method is named. Our marks were set beforehand. A value's is in brackets, and changes between compositions or stresses have to be within 50% of their size, with 80% going the right way.", "The polarisation by the tetragonal route, against spontaneous ones inferred from Y-doped HfO2 films: 12% off on 3 values (mark 20%). This met our marks.", "That polarisation, against √3 times the remanent one of (111) HfO2 films with Ce, Y or Zr: 2.1 times as large on 5 values (mark 20%); the changes are 46% off; 2 of 2 go the right way. This missed our marks. A remanent value counts only the part of a film that is polar and switches.", "The steepest slope of a uniform reversal's energy against its polarisation, on the route where it's least, against the coercive fields along c of (111) HfO2 films with Ce, Y or Zr: 7.7 times as large on 5 values (mark 50%). This missed our marks. Films switch by nuclei and moving walls.", "Barriers have no measured values. Other dopants weren't checked, nor the effects of vacancies or strain.", "VASP's r²SCAN+rVV10 differs by 4% on 22 barriers (of 74 meV per formula unit on average).", "In undoped crystals, on 24 barriers (of 106 meV per formula unit on average), the differences from the RPA are 5% for r²SCAN+rVV10, 7% for r²SCAN, 5% for PBEsol, 9% for LDA and 12% for HSE06.", "The free path is searched twice, the second time harder, and the lower sound one is kept. ", "Our DFT code warns that the Berry phases' mesh is coarse, but 2×2×4 k-points changed 15 polarisations by 0.3% at most.", "Another quasi-random arrangement of the dopants changed 48 uniform barriers by 11% on average, and 37 meV per formula unit at most."], "starting_state": {"r²SCAN+rVV10": {"a_b_c_A": [5.245, 5.037, 5.077], "volume_per_cation_site_A3": 33.53, "by_element": {"Mn": {"coordination": 5.5, "bond_A": 2.161, "bader_charge_e": 1.5}, "Hf": {"coordination": 6.7, "bond_A": 2.128, "bader_charge_e": 2.73}, "Zr": {"coordination": 6.7, "bond_A": 2.143, "bader_charge_e": 2.69}, "O": {"coordination": 3.4, "bond_A": 2.135, "bader_charge_e": -1.36}}, "mean_anion_shifts_from_fluorite_A": {"tetragonal_along_a": 0.344, "polar_along_c": 0.276, "antipolar_along_c": 0.275}, "moment_muB": 5.0}, "gap_eV": {"r²SCAN+rVV10": 2.12, "HSE06": 3.62}}, "uniform_reversal": {"by the tetragonal structure": {"motion": "The threefold oxygens go back through their fluorite sites, and the same layers end polar.", "barrier_meV_per_formula_unit": {"r²SCAN+rVV10": 50.2, "r²SCAN": 50.2, "PBEsol": 48.2, "LDA": 44.8, "HSE06": 47.0}, "polarisation_uC_per_cm2": {"r²SCAN+rVV10": 49.8, "r²SCAN": 48.0, "PBEsol": 50.4, "LDA": 52.4}, "steepest_slope_as_a_field_there_and_back_MV_per_cm": {"r²SCAN+rVV10": [11.5, 10.3], "r²SCAN": [11.5, 10.3], "PBEsol": [11.2, 10.0], "LDA": [11.2, 10.0]}, "reversed_state's_energy_meV_per_formula_unit": {"r²SCAN+rVV10": 11.7, "r²SCAN": 11.4, "PBEsol": 10.7, "LDA": 10.8}, "r²SCAN+rVV10": {"tetragonal_minimum": "yes", "anions'_mean_travel_against_the_cations_A": 0.541, "effective_charge_of_an_anion_over_that_travel_e": -1.96, "images": {"charge_switched_uC_per_cm2": [0.0, 6.3, 12.9, 20.9, 30.5, 38.1, 46.9, 59.8, 70.5, 78.8, 86.3, 93.1, 99.7], "energy_meV_per_formula_unit": [0.0, 6.3, 21.4, 38.0, 45.1, 42.4, 39.4, 45.1, 50.1, 45.3, 32.5, 18.2, 11.7], "largest_force_left_eV_per_A": 0.05}}, "top": {"r²SCAN+rVV10": {"a_b_c_A": [5.212, 5.07, 5.076], "volume_per_cation_site_A3": 33.54, "by_element": {"Mn": {"coordination": 5.5, "bond_A": 2.158, "bader_charge_e": 1.52}, "Hf": {"coordination": 6.3, "bond_A": 2.122, "bader_charge_e": 2.73}, "Zr": {"coordination": 6.4, "bond_A": 2.141, "bader_charge_e": 2.69}, "O": {"coordination": 3.2, "bond_A": 2.133, "bader_charge_e": -1.36}}, "mean_anion_shifts_from_fluorite_A": {"tetragonal_along_a": 0.287, "polar_along_c": -0.099, "antipolar_along_c": -0.083}, "moment_muB": 5.0}, "gap_eV": {"r²SCAN+rVV10": 2.42, "HSE06": 4.0}}}, "with the layers changing roles": {"motion": "The spacer layers turn polar as the polar ones turn into spacers. Halfway is the Pbcn structure, or the tetragonal one where the antipolar shift vanishes.", "barrier_meV_per_formula_unit": {"r²SCAN+rVV10": 105.1, "r²SCAN": 77.6, "PBEsol": 103.1, "HSE06": 64.1}, "HSE06_along_the_band": {"about": "The r²SCAN+rVV10 top is image 8, where the start is 0. HSE06 was run on each inner image whose r²SCAN+rVV10 energy over the start is positive and exceeds 80% of HSE06's at that top, and its highest counts as its top. Its own path wasn't relaxed.", "energy_by_image_meV_per_formula_unit": {"2": 34.2, "3": 54.4, "4": 57.5, "5": 50.3, "6": 41.0, "7": 46.3, "8": 59.2, "9": 64.1, "10": 45.7}}, "another_way": "In r²SCAN+rVV10 this band keeps an antipolar shift halfway, as the Pbcn structure does. A second band to the same state, begun by the tetragonal structure, has a barrier of 57.3 meV per formula unit. So this route's other values aren't for the lowest way to that state.", "polarisation_uC_per_cm2": {"r²SCAN+rVV10": 50.9, "r²SCAN": 48.8, "PBEsol": 51.3, "LDA": 53.6}, "steepest_slope_as_a_field_there_and_back_MV_per_cm": {"r²SCAN+rVV10": [17.2, 14.7], "r²SCAN": [14.5, 12.3], "PBEsol": [16.9, 14.3]}, "reversed_state's_energy_meV_per_formula_unit": {"r²SCAN+rVV10": 16.2, "r²SCAN": 15.7, "PBEsol": 16.8, "LDA": 18.4}, "no_field": "In LDA the band takes another way, or is too irregular for one.", "antipolar_shift_near_halfway_A": {"r²SCAN+rVV10": 0.34, "r²SCAN": 0.38, "PBEsol": 0.34, "LDA": 0.01}, "r²SCAN+rVV10": {"anions'_mean_travel_against_the_cations_A": 0.552, "effective_charge_of_an_anion_over_that_travel_e": -1.96, "images": {"charge_switched_uC_per_cm2": [0.0, 10.3, 21.6, 31.7, 39.6, 45.4, 47.7, 52.0, 55.2, 66.1, 78.4, 91.4, 101.8], "energy_meV_per_formula_unit": [0.0, 14.2, 51.9, 84.5, 99.4, 103.0, 103.3, 103.2, 105.1, 95.9, 63.6, 28.2, 16.2], "largest_force_left_eV_per_A": 0.08}}, "top": {"r²SCAN+rVV10": {"a_b_c_A": [5.53, 5.023, 5.149], "volume_per_cation_site_A3": 35.76, "by_element": {"Mn": {"coordination": 4.9, "bond_A": 2.114, "bader_charge_e": 1.51}, "Hf": {"coordination": 5.7, "bond_A": 2.077, "bader_charge_e": 2.73}, "Zr": {"coordination": 5.6, "bond_A": 2.095, "bader_charge_e": 2.69}, "O": {"coordination": 2.9, "bond_A": 2.088, "bader_charge_e": -1.36}}, "mean_anion_shifts_from_fluorite_A": {"tetragonal_along_a": 0.479, "polar_along_c": -0.026, "antipolar_along_c": 0.305}, "moment_muB": 5.0}, "gap_eV": {"r²SCAN+rVV10": 1.98, "HSE06": 3.5}}}, "across the cation planes": {"motion": "The threefold oxygens go on through a plane of cations, by the Pbcm structure. That moves charge the opposite way to the other two routes.", "barrier_meV_per_formula_unit": {"r²SCAN+rVV10": 144.5, "r²SCAN": 156.3, "PBEsol": 145.9, "LDA": 143.2, "HSE06": 174.3}, "polarisation_uC_per_cm2": {"r²SCAN+rVV10": 65.8, "r²SCAN": 67.2, "PBEsol": 65.9, "LDA": 65.8}, "steepest_slope_as_a_field_there_and_back_MV_per_cm": {"r²SCAN+rVV10": [15.6, 15.6], "r²SCAN": [16.4, 16.4], "PBEsol": [15.9, 15.9], "LDA": [15.9, 15.9]}, "reversed_state's_energy_meV_per_formula_unit": {"r²SCAN+rVV10": 0.7, "r²SCAN": 0.7, "PBEsol": 0.5, "LDA": 0.4}, "r²SCAN+rVV10": {"anions'_mean_travel_against_the_cations_A": 0.695, "effective_charge_of_an_anion_over_that_travel_e": -2.01, "images": {"charge_switched_uC_per_cm2": [0.0, 8.1, 19.0, 32.8, 48.8, 66.0, 83.1, 98.9, 112.7, 123.6, 131.7], "energy_meV_per_formula_unit": [0.0, 9.0, 37.7, 82.6, 126.1, 144.4, 126.5, 83.8, 39.0, 9.9, 0.7], "largest_force_left_eV_per_A": 0.06}}, "top": {"r²SCAN+rVV10": {"a_b_c_A": [5.274, 4.993, 4.98], "volume_per_cation_site_A3": 32.79, "by_element": {"Mn": {"coordination": 4.9, "bond_A": 2.092, "bader_charge_e": 1.48}, "Hf": {"coordination": 6.1, "bond_A": 2.114, "bader_charge_e": 2.72}, "Zr": {"coordination": 6.0, "bond_A": 2.121, "bader_charge_e": 2.67}, "O": {"coordination": 3.1, "bond_A": 2.105, "bader_charge_e": -1.35}}, "mean_anion_shifts_from_fluorite_A": {"tetragonal_along_a": 0.355, "polar_along_c": 0.613, "antipolar_along_c": 0.613}, "moment_muB": 5.0}, "gap_eV": {"r²SCAN+rVV10": 2.18, "HSE06": 3.68}}}}, "easiest_uniform_route": {"r²SCAN+rVV10": "by the tetragonal structure", "r²SCAN": "by the tetragonal structure", "PBEsol": "by the tetragonal structure", "HSE06": "by the tetragonal structure", "note": "r²SCAN+rVV10 counts the second band with the layers changing roles. The other methods have only the first bands."}, "lowest_free_path_found": {"search": "PET-MAD relaxed 14 paths, towards 3 reversed states. The one that was kept, by its r²SCAN+rVV10 top, began as the route by the tetragonal structure, taken as a moving front. It has 2 high summits in PET-MAD, of which r²SCAN+rVV10 refined 1. No path began from the second, lower band with the layers changing roles, which might have led to a lower one.", "barrier_meV_per_formula_unit": {"r²SCAN+rVV10": 47.0, "r²SCAN": 47.5, "PBEsol": 45.3, "LDA": 40.7, "HSE06": 44.8}, "r²SCAN+rVV10": {"barrier_eV_per_cell": 1.5, "barrier_over_the_lowest_uniform_one": 0.94, "rows_of_oxygen_at_the_top": {"under a fifth of the way": 0, "on their way": 8, "over four fifths of the way": 0}}, "top": {"r²SCAN+rVV10": {"a_b_c_A": [5.203, 5.069, 5.076], "volume_per_cation_site_A3": 33.47, "by_element": {"Mn": {"coordination": 5.4, "bond_A": 2.159, "bader_charge_e": 1.52}, "Hf": {"coordination": 6.4, "bond_A": 2.125, "bader_charge_e": 2.73}, "Zr": {"coordination": 6.5, "bond_A": 2.144, "bader_charge_e": 2.69}, "O": {"coordination": 3.3, "bond_A": 2.135, "bader_charge_e": -1.36}}, "mean_anion_shifts_from_fluorite_A": {"tetragonal_along_a": 0.28, "polar_along_c": -0.086, "antipolar_along_c": -0.066}, "moment_muB": 5.0}, "gap_eV": {"r²SCAN+rVV10": 2.5, "HSE06": 4.1}}}, "changes": {"from": "Hf0.5Zr0.5O2, stress-free", "the barrier to uniform reversal by the tetragonal structure, in meV per formula unit": {"r²SCAN+rVV10": -12.0, "r²SCAN": -10.9, "LDA": -12.1, "HSE06": -12.4, "methods_agree_on_the_sign": "yes"}, "the barrier to uniform reversal with the layers changing roles, in meV per formula unit": {"r²SCAN+rVV10": 6.8, "r²SCAN": 7.5, "PBEsol": 5.8, "methods_agree_on_the_sign": "yes among these, but there is no value in LDA"}, "the barrier to uniform reversal across the cation planes, in meV per formula unit": {"r²SCAN+rVV10": -3.7, "r²SCAN": -5.5, "PBEsol": -6.5, "LDA": -5.1, "HSE06": -7.2, "methods_agree_on_the_sign": "yes"}, "the barrier on the lowest free path found, in meV per formula unit": {"methods_agree_on_the_sign": "yes", "note": "The two paths lead to different reversed states, by different routes, which the methods can rank differently."}, "the polarisation that reverses by the tetragonal structure, in μC/cm²": {"r²SCAN+rVV10": -4.0, "r²SCAN": -4.0, "PBEsol": -4.1, "LDA": -4.3, "methods_agree_on_the_sign": "yes"}, "the polarisation that reverses across the cation planes, in μC/cm²": {"r²SCAN+rVV10": -1.5, "r²SCAN": -1.3, "PBEsol": -1.1, "LDA": -0.9, "methods_agree_on_the_sign": "yes"}}, "r²SCAN+rVV10_structure_at_the_top_by_the_tetragonal_structure": {"cell_A": [[10.425, 0.0, 0.0], [0.0, 10.141, 0.0], [0.0, 0.0, 10.153]], "fractional_positions": {"Mn": "0.9972 0.0120 0.0341", "Hf": "0.9923 0.0042 0.5280; 0.0082 0.2405 0.7806; 0.9939 0.4919 0.5153; 0.0091 0.7535 0.2705; 0.2383 0.2470 0.5277; 0.2469 0.7519 0.5238; 0.5018 0.2482 0.2758; 0.5078 0.2548 0.7754; 0.4910 0.5078 0.0314; 0.4892 0.5013 0.5212; 0.5060 0.7464 0.2811; 0.7427 0.0140 0.7643; 0.7453 0.2421 0.0242; 0.7469 0.2505 0.5166; 0.7406 0.7437 0.0328", "Zr": "0.0052 0.2415 0.2709; 0.9901 0.5072 0.0268; 0.0180 0.7331 0.7597; 0.2528 0.0019 0.2705; 0.2573 0.0064 0.7805; 0.2432 0.2478 0.0243; 0.2499 0.5047 0.2752; 0.2619 0.5048 0.7801; 0.2402 0.7530 0.0255; 0.4961 0.0052 0.0270; 0.4896 0.0086 0.5249; 0.5139 0.7489 0.7753; 0.7540 0.9985 0.2677; 0.7515 0.5000 0.2752; 0.7575 0.5029 0.7721; 0.7547 0.7514 0.5256", "O": "0.1481 0.1296 0.1551; 0.0996 0.1156 0.4002; 0.1428 0.1119 0.6472; 0.1088 0.1149 0.8989; 0.0867 0.3687 0.1314; 0.1527 0.3670 0.3857; 0.0822 0.3527 0.6268; 0.1648 0.3560 0.8722; 0.1412 0.6226 0.1461; 0.0993 0.6186 0.3956; 0.1518 0.6175 0.6469; 0.1099 0.6096 0.8953; 0.0977 0.8688 0.1346; 0.1622 0.8598 0.3765; 0.0927 0.8566 0.6182; 0.1521 0.8575 0.8713; 0.3961 0.1369 0.1460; 0.3488 0.1350 0.3965; 0.3931 0.1405 0.6473; 0.3579 0.1373 0.8972; 0.3359 0.3953 0.1268; 0.4040 0.3888 0.3777; 0.3353 0.3917 0.6264; 0.4149 0.3944 0.8809; 0.3929 0.6394 0.1489; 0.3516 0.6332 0.3961; 0.4037 0.6375 0.6452; 0.3586 0.6386 0.8977; 0.3429 0.8936 0.1251; 0.4091 0.8877 0.3817; 0.3413 0.8914 0.6298; 0.4151 0.8919 0.8781; 0.6430 0.1164 0.1440; 0.6005 0.1197 0.3936; 0.6414 0.1350 0.6436; 0.6030 0.1201 0.8931; 0.5868 0.3624 0.1322; 0.6493 0.3666 0.3865; 0.5894 0.3819 0.6409; 0.6661 0.3608 0.8804; 0.6386 0.6172 0.1539; 0.6018 0.6212 0.4048; 0.6560 0.6363 0.6564; 0.6077 0.6198 0.9045; 0.5926 0.8636 0.1372; 0.6599 0.8632 0.3854; 0.5996 0.8844 0.6414; 0.6785 0.8691 0.8881; 0.8862 0.1410 0.1500; 0.8501 0.1212 0.4007; 0.8914 0.1316 0.6464; 0.8533 0.1236 0.8927; 0.8333 0.3941 0.1223; 0.8992 0.3751 0.3801; 0.8350 0.3888 0.6246; 0.9149 0.3921 0.8751; 0.8907 0.6341 0.1514; 0.8496 0.6225 0.4010; 0.9043 0.6216 0.6427; 0.8618 0.6539 0.8945; 0.8453 0.8840 0.1273; 0.9068 0.8763 0.3932; 0.8550 0.8774 0.6631"}}, "notes_on_the_results": {"doubts": ["In LDA the band with the layers changing roles settled on another way than in r²SCAN+rVV10, so its top (53.8 meV per formula unit) isn't counted as this route's barrier."]}, "run_times": ["tighter r²SCAN+rVV10 relaxations of the phases in our DFT code, 5 runs (95 atoms): 95 to 250 s each on 8 vCPUs (AMD EPYC, Intel Xeon).", "one route's r²SCAN+rVV10 relaxations and elastic bands in our DFT code, with starts and steps from PET-MAD, 4 runs (95 atoms): 2,320 to 4,615 s each on 8 vCPUs (Intel Xeon).", "a search for paths with PET-MAD, and its r²SCAN+rVV10 saddles in our DFT code, 2 runs (95 atoms): 1,476 to 2,530 s each on 16 vCPUs (AMD EPYC, Intel Xeon 6975P-C).", "r²SCAN+rVV10 single points in our DFT code, with a search for lower electronic states and Bader charges (95 atoms): 2,379 s on 8 vCPUs (AMD EPYC).", "the phases, bands and saddle relaxed again in r²SCAN, in our DFT code, with steps from PET-MAD (95 atoms): 6,335 s on 8 vCPUs (Intel Xeon).", "tighter r²SCAN relaxations of the phases in our DFT code (95 atoms): 1,035 s on 8 vCPUs (Intel Xeon).", "r²SCAN single points in our DFT code, with a search for lower electronic states (95 atoms): 3,960 s on 8 vCPUs (Intel Xeon).", "the phases, bands and saddle relaxed again in PBEsol, in our DFT code, with steps from PET-MAD (95 atoms): 2,619 s on 8 vCPUs (AMD EPYC).", "tighter PBEsol relaxations of the phases in our DFT code (95 atoms): 380 s on 8 vCPUs (AMD EPYC).", "PBEsol single points in our DFT code, with a search for lower electronic states (95 atoms): 998 s on 8 vCPUs (Intel Xeon).", "the phases, bands and saddle relaxed again in LDA, in our DFT code, with steps from PET-MAD (95 atoms): 4,072 s on 8 vCPUs (Intel Xeon).", "tighter LDA relaxations of the phases in our DFT code (95 atoms): 284 s on 8 vCPUs (Intel Xeon).", "LDA single points in our DFT code, with a search for lower electronic states (95 atoms): 1,048 s on 8 vCPUs (Intel Xeon).", "HSE06 single points in our DFT code, with a search for lower electronic states (95 atoms): 7,751 s on 16 vCPUs (AMD EPYC).", "r²SCAN+rVV10 single points in our DFT code, with a search for lower electronic states and Berry phases (95 atoms): 2,932 s on 16 vCPUs (AMD EPYC).", "r²SCAN single points in our DFT code, with a search for lower electronic states and Berry phases (95 atoms): 5,205 s on 8 vCPUs (AMD EPYC).", "PBEsol single points in our DFT code, with a search for lower electronic states and Berry phases (95 atoms): 2,501 s on 8 vCPUs (Intel Xeon).", "LDA single points in our DFT code, with a search for lower electronic states and Berry phases (95 atoms): 4,397 s on 8 vCPUs (Intel Xeon).", "r²SCAN+rVV10 single points in our DFT code, with a search for lower electronic states (95 atoms): 747 s on 16 vCPUs (Intel Xeon).", "HSE06 single points in our DFT code, with a search for lower electronic states (95 atoms): 179 s on one H100."]}